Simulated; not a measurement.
{"material": "amorphous Al oxynitride with 40% N", "nominal_atomic_percent": {"Al": 44.44, "N": 22.22, "O": 33.33}, "how_its_cells_were_made": "The learned potential PET-MAD-S 1.6 cooled 6 melts of about 99 atoms (starting temperature 3400 to 4000 K) at 75 to 89 K/ps, with its pressure corrected to DFT's, to 45% of their starting temperature, and then to 300 K in a few ps. VASP, in r²SCAN+rVV10 without spin, then relaxed each glass's atoms and volume at 0 K. Springs kept the hot anions from pairing. So fast a quench leaves more disorder than a real glass has, and the composition may really crystallise or unmix.", "cell": "Number 3 of 6. One cell's values scatter about the glass's.", "atoms_in_the_cell": {"Al": 44, "N": 22, "O": 33}, "structure": {"method": "A learned potential's quench, last relaxed in r²SCAN+rVV10 by our DFT code.", "cubic_cell_side_angstrom": 10.311, "positions_angstrom": {"Al": [[2.59, 0.11, 3.51], [6.09, 1.31, 1.94], [5.81, 6.34, 0.61], [1.31, 6.07, 0.96], [10.09, 0.02, 5.68], [5.9, 2.38, 7.63], [0.28, 7.56, 6.69], [7.27, 0.37, 6.97], [5.61, 9.04, 4.73], [9.95, 3.4, 1.29], [3.89, 3.87, 7.06], [2.64, 6.54, 5.75], [8.91, 7.17, 1.52], [8.07, 7.75, 4.59], [6.04, 3.65, 4.53], [8.84, 5.24, 9.63], [3.37, 6.81, 8.39], [4.78, 3.21, 0.07], [0.04, 10.27, 1.65], [5.0, 1.29, 4.93], [1.57, 4.91, 3.27], [6.63, 0.57, 9.85], [5.45, 6.28, 5.76], [0.47, 6.7, 8.93], [8.91, 2.16, 8.81], [1.12, 4.59, 6.59], [1.83, 8.72, 9.69], [7.31, 9.15, 1.83], [4.4, 8.92, 1.16], [2.61, 9.32, 5.94], [0.53, 7.87, 3.67], [5.78, 5.32, 8.42], [8.83, 4.87, 3.58], [8.05, 0.4, 4.17], [9.77, 10.04, 8.57], [4.15, 9.95, 8.36], [8.69, 2.85, 5.87], [3.56, 2.82, 2.58], [8.46, 5.42, 6.58], [4.32, 6.06, 3.17], [1.72, 1.56, 7.47], [2.88, 0.69, 0.28], [0.4, 2.15, 3.68], [7.24, 3.8, 0.68]], "N": [[3.43, 2.32, 0.85], [5.82, 0.45, 8.16], [1.43, 8.0, 5.3], [3.55, 9.31, 9.93], [4.96, 3.66, 8.6], [9.15, 6.74, 3.32], [5.26, 2.28, 3.33], [0.43, 8.52, 8.4], [6.4, 2.23, 0.35], [4.05, 5.74, 6.92], [9.05, 3.47, 10.01], [9.41, 1.52, 4.82], [1.48, 0.42, 6.08], [3.95, 10.01, 4.78], [7.82, 4.16, 4.93], [5.94, 9.93, 0.96], [1.44, 6.22, 7.36], [6.58, 0.31, 5.27], [5.04, 2.82, 6.0], [2.14, 6.88, 9.87], [9.92, 6.34, 0.29], [7.75, 2.21, 7.36]], "O": [[5.52, 4.61, 1.14], [1.84, 5.1, 5.03], [9.07, 6.97, 5.92], [0.15, 1.41, 8.33], [9.12, 8.99, 1.52], [9.79, 4.05, 6.6], [4.97, 6.62, 9.32], [0.98, 9.62, 3.06], [7.21, 7.36, 1.09], [1.13, 4.38, 1.47], [0.09, 3.91, 3.65], [7.66, 0.64, 2.52], [2.2, 1.91, 3.52], [1.13, 10.17, 0.26], [7.09, 5.25, 9.76], [3.49, 8.55, 7.35], [6.8, 8.59, 3.44], [10.24, 1.73, 1.98], [2.98, 1.0, 8.54], [3.3, 4.59, 2.93], [8.43, 0.48, 9.53], [9.22, 5.97, 8.15], [5.59, 5.32, 4.19], [1.52, 6.67, 2.66], [6.72, 5.54, 6.97], [8.37, 4.15, 2.03], [3.37, 10.1, 2.0], [9.13, 9.25, 4.53], [8.89, 9.92, 7.01], [3.99, 7.09, 4.62], [6.45, 7.75, 5.64], [2.18, 3.28, 7.13], [4.62, 7.18, 1.78]]}}, "density": {"method": "The volume that VASP's r²SCAN+rVV10 gave after the learned potential's quench.", "known_error": "It was 4% from the measured density (root mean square) in 45 oxide glasses and dense films.", "g_per_cm3": 3.06}, "thermal_conductivity": {"method": "Calculated by the harmonic theory of Allen and Feldman, in r²SCAN+rVV10 without spin, by our plane-wave PAW DFT code. That relaxed the cell's atoms again at its volume, to 0.003 eV/Å, and found its force constants by perturbation theory, at 500 eV and Γ. They were interpolated to 4×4×4 wavevectors, with the long-ranged forces of the Born charges. A mode's diffusivity sums its couplings to the others by the heat flux, and we gave that sum's delta function a Gaussian's standard deviation of 1.6 meV, which is four spacings of the lower half of the modes. The modes have Bose–Einstein statistics, and the structure is frozen at every temperature. Anharmonicity, the long free paths of sound waves, any electrons' heat and a film's interfaces are left out.", "known_error": "It usually reads low, and it failed its check on films. For about 55 bulk oxide glasses at room temperature, it gave a median 0.8 of the measured value, and 0.65 to 1.1 for eight in ten. About a quarter of those were measured as diffusivities, which we multiplied by our own heat capacities. For 19 oxide and nitride films the median was 0.8 too, but that range was 0.5 to 1.6, and it predicted the changes between one laboratory's films no better than assuming none. In–Zn and In–Ga–Zn oxides read 0.45 to 0.75, and no oxide of Hf or Zr could be checked. Other temperatures are nearly unchecked, and the cold values can be much lower still, as Si₃N₄'s was at 100 K.", "cautions": ["Some of these results are doubtful; see the notes after them."], "at_300_k_w_per_m_k": 1.55, "along_x_y_and_z_at_300_k_w_per_m_k": [1.6, 1.53, 1.53], "by_temperature_w_per_m_k": {"100 K": 0.566, "150 K": 0.918, "200 K": 1.19, "250 K": 1.4, "300 K": 1.55, "400 K": 1.74, "500 K": 1.85, "600 K": 1.92}, "notes_on_the_results": {"cautions": ["In this cell, halving or doubling the Gaussian changes the value at 100 K by 15%."]}}, "dielectric_response": {"method": "Perturbation theory in r²SCAN+rVV10 by our DFT code, on a shifted 2×2×2 mesh, with the ions' part from the harmonic modes at Γ. One soft mode can dominate that part in a cell.", "known_error": "These weren't themselves checked against measurements. In 356 oxide cells both constants were a median 2% above those of a method in VASP, whose static constant erred by about 25% against measured oxides. That one was 1.6 to 1.8 times too high for five of nine films with much La or Zr, and only 0.4 to 0.6 of the four highest measured constants, those of Nb₂O₅, SrTa₂O₆, LaLuO₃ and a bismuth borate.", "electronic_dielectric_constant": 3.36, "static_dielectric_constant": 8.62, "mean_born_charges_e": {"Al": 2.65, "N": -2.29, "O": -2.01}}, "run_times": ["r²SCAN+rVV10 relaxation, perturbation theory with a field and Allen–Feldman sums in our DFT code (99 atoms): 296 s on 16 vCPUs (AMD EPYC)."]}